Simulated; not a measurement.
{"formula": "YZnCl5", "space_group": "C2/c", "property": "electric field gradients and quadrupole couplings", "method": {"name": "r²SCAN+rVV10", "program": "dft", "known_error": "In our tests on 74 crystals, 83 quadrupole couplings of various elements lay typically 10% from the measured ones, and within 25% four times in five, though small ones can be far off."}, "notes": ["The gradients are for atoms at rest. Vzz is the tensor's principal value of largest size. A coupling is the size of eQVzz/h, for the isotope's tabulated quadrupole moment Q (Stone, IAEA, INDC(NDS)-0833, 2021). A site's number counts its element's sites in the structure's order.", "The remaining notes are on the crystal's structure and ground state.", "The gap of a halide in r²SCAN+rVV10 is typically 25 to 35% too narrow, by our tests."], "caution": "The crystal's structure or ground state is in some doubt; see the notes after the results.", "values": {"sites": {"Y": {"Vzz_1e21_V_per_m2": 2.89, "asymmetry": 0.07}, "Zn": {"Vzz_1e21_V_per_m2": 3.24, "asymmetry": 0.29, "isotope": "67Zn", "quadrupole_coupling_size_MHz": 9.55, "highest_NQR_line_MHz": 2.82}, "Cl1": {"Vzz_1e21_V_per_m2": 6.09, "asymmetry": 0.13, "Vzz_axis": "along c", "isotope": "35Cl", "quadrupole_coupling_size_MHz": 12.0, "highest_NQR_line_MHz": 6.03}, "Cl2": {"Vzz_1e21_V_per_m2": 11.0, "asymmetry": 0.55, "Vzz_axis": "towards a neighbouring Zn", "isotope": "35Cl", "quadrupole_coupling_size_MHz": 21.8, "highest_NQR_line_MHz": 11.4}, "Cl3": {"Vzz_1e21_V_per_m2": 10.4, "asymmetry": 0.39, "Vzz_axis": "towards a neighbouring Zn", "isotope": "35Cl", "quadrupole_coupling_size_MHz": 20.6, "highest_NQR_line_MHz": 10.6}}}, "structure": {"cell": {"a": 6.903, "b": 12.123, "c": 9.58, "beta": 112.53}, "sites": [["Y", "4a", 0, 0, 0], ["Zn", "4e", 0, 0.2741, 0.25], ["Cl", "4e", 0, 0.9095, 0.25], ["Cl", "8f", 0.2057, 0.1695, 0.1644], ["Cl", "8f", 0.146, 0.3931, 0.4491]], "relaxed_in": "r²SCAN+rVV10", "starting_structure": "a calculated one from the Alexandria database"}, "ground_state": {"method": "r²SCAN+rVV10", "program": "dft", "energy_above_hull_meV_per_atom": 38, "magnetic_order": "none"}, "notes_on_the_results": {"notes": ["By Löwdin's projections, Cl1's p orbital along the axis of Vzz holds 1.76 electrons, and the two across it 1.86 each on average; Cl2's p orbital along the axis of Vzz holds 1.77 electrons, and the two across it 1.89 each on average; Cl3's p orbital along the axis of Vzz holds 1.77 electrons, and the two across it 1.90 each on average. These counts move charge from anions to cations, so they compare only between sites with like neighbours, and to about 0.03 electron. In our tests an imbalance of under 0.2 electron followed the gradient poorly.", "The remaining notes are on the crystal's structure and ground state.", "The crystal's relaxation moved far from the starting structure."]}, "run_times": {"this_property": ["r²SCAN+rVV10 single point with electric field gradients (14 atoms, 120 k-points): 13 s on 16 vCPUs (Intel Xeon).", "r²SCAN+rVV10 single point (14 atoms, 120 k-points): 17 s on 16 vCPUs (Intel Xeon).", "Together these used 8.0 vCPU-minutes."]}}